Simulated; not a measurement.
{"step": "RhCl(PF3)2* → Rh(PF3)2* + Cl*", "face": "Rh(100)", "about": "Part of a network of reactions for the thermal atomic layer deposition of Rh on itself. The slab was cut from the crystal at rev-vdW-DF2's lattice (a = 3.811 Å), and is 7.6 Å thick, with its lowest 60% of atoms held. In rev-vdW-DF2 its surface energy is 14% above that of the lowest face that was tried, (111). In rev-vdW-DF2's tests of this slab with Cl, CO and an adatom, a finer k-mesh than the energies' moved an energy of adsorption by up to 0.01 eV (0.6%), a wider cell (where the site was the same) by 0.007 eV (0.4%), and more held layers by 0.02 eV (1.1%), where the percentages are of those energies' mean size.", "method": "Plane-wave PAW DFT in our DFT code. rev-vdW-DF2 made the structures and vibrations, from starts that learned potentials proposed, and r²SCAN+rVV10, optB88-vdW and RPBE are single points on those structures. optB88-vdW is close kin to rev-vdW-DF2, so their agreement shows little, and RPBE has no dispersion, so it binds large fragments too weakly. A star marks what is adsorbed. Each fragment is alone in its cell on a clean face, where a film that grows is crowded and rough. Energies are electronic, with no zero-point energy unless they say so. The slab is Rh125, with its lowest 75 atoms held, in a cell of 1.82 nm² by 25 Å, with a dipole correction. Its k-mesh is 2×2 shifted for structures and 3×3 shifted for energies, which are extrapolated from a Gaussian smearing of 0.2 eV. Each energy had a search for lower electronic states. rev-vdW-DF2's also tested for a magnet, and the other methods have spin only where it found one. Wavenumbers are with the slab held still, so by the reduced mass the stretch of a bond to one of its atoms is too low, by up to about half where that atom is much the lighter. Reactants and products are each at their lowest found, and apart, from runs that aren't among those timed here. For a metal complex that any cycle doses, a whole silane, H2, O2, O3 and N2O, that is only among the forms in which it lands from the gas. Free molecules and solids were relaxed in rev-vdW-DF2 too, in cells and meshes of their own, and each method has one cutoff for them and the slab. Atoms count as bonded within 1.22 times the sum of their covalent radii plus 0.1 Å, and hollows of different stacking aren't told apart.", "search": "The learned potential PET-MAD began 18 scans and 40 guesses with the bonds half made, and refined the lowest, which it also tried at 24 other places. Another learned potential climbed from 32 copies of the lowest tops. DFT tried 2 of the lowest paths, and a lower one may exist. Moves between sites and conformers are taken to be faster than the step. One calculator jumped between all these structures, which is the likely cause of any warning on its trajectory's energy.", "known_errors": ["Against 15 barriers of small molecules on Ru, Rh, Ir and NiAl, derived from measurements (three are those of functionals that match molecular beams, one of them RPBE), the mean absolute error was 0.41 eV (46% of the mean size) in rev-vdW-DF2, 0.50 (55%) in r²SCAN+rVV10, 0.35 (39%) in optB88-vdW and 0.16 (18%) in RPBE. On average rev-vdW-DF2 put the 7 from the gas 0.56 eV (77%) too low, the 5 splittings on the surface 0.29 eV (31%) too low and the 3 recombinations 0.28 eV (22%) too high. In rev-vdW-DF2, 29 differences between them of over 0.2 eV (0.87 on average) were 58% off, and 86% had the right sign. So rev-vdW-DF2 missed our pass mark (0.2 eV and 25%, with differences under 50% off and 85% right in sign). RPBE met it. Trends between faces are barely tested. No measured case had a halogen, a precursor or a large ligand, or was on Mo or a silicide.", "In all 26 whole reactions that were checked against tabulated enthalpies (of metal halides, carbonyls and RuO₄), all four methods put the way from the gaseous precursor to the film too far uphill, by a mean 1.6 to 1.9 eV a molecule (47% to 57% of the mean size). Their spread doesn't show this error, and how it's shared among the steps is unknown.", "A random 162 steps were searched again on PET-MAD alone, about three times as hard and from another seed. In rev-vdW-DF2 its top was over 0.1 eV lower (about 14% of a typical barrier) in 24, and that much higher in 11. Only 10 of the lower ones were converged saddles that lead to the products, and those were at most 0.5 eV lower.", "As a test of the program alone, VASP made r²SCAN+rVV10 single points on the same structures for 1099 steps of smaller fragments without spin. Its barriers differed from our DFT code's by a mean 0.004 eV (0.6% of their mean size), and by at most 0.03."], "outcome": "The top is a saddle that was converged on DFT's forces, with a negative curvature along its mode. DFT relaxations from its two sides gave the structures before and after it. Those could stop at 0.05 eV/Å, so either may be a shelf and no true minimum.", "top_above_the_reactants_eV": {"rev-vdW-DF2": 0.21, "r²SCAN+rVV10": 0.23, "optB88-vdW": 0.22, "RPBE": 0.21, "range": "0.02 eV, 9% of their mean size (0.02 eV without RPBE)"}, "top_above_the_free_molecule_eV": {"rev-vdW-DF2": -3.74, "r²SCAN+rVV10": -4.33, "optB88-vdW": -3.78, "RPBE": -1.9, "range": "2.43 eV, 71% of their mean size (0.59 eV without RPBE)", "signs": "agree"}, "reaction_energy_eV": {"rev-vdW-DF2": -0.36, "r²SCAN+rVV10": -0.57, "optB88-vdW": -0.26, "RPBE": 0.02, "range": "0.59 eV, 195% of their mean size (0.31 eV without RPBE)", "signs": "too near zero to tell"}, "rates": {"about": "By transition-state theory, at kT/h over the highest in free energy of the top and the two sides, with no tunnelling, diffusion or count of equivalent paths. Where two fragments meet, a constant is per site, and is to be multiplied by both coverages. The adsorbate's atoms vibrate harmonically on a rigid slab, with imaginary modes and those under 50 cm⁻¹ raised to that, which understates the entropy of what is loosely bound.", "°C": [200, 300, 400], "forward": {"rev-vdW-DF2_zero_point_change_to_the_top_eV": -0.01, "rev-vdW-DF2_prefactor_over_the_top_at_300_°C_per_s": "1.0e+12", "log10_rate_constant_per_s": {"rev-vdW-DF2": [9.9, 10.3, 10.5], "r²SCAN+rVV10": [9.7, 10.1, 10.4], "optB88-vdW": [9.7, 10.1, 10.4], "RPBE": [9.9, 10.3, 10.5], "range": [0.2, 0.2, 0.1], "range_without_RPBE": [0.2, 0.2, 0.1]}}, "backward": {"rev-vdW-DF2_zero_point_change_to_the_top_eV": 0.02, "rev-vdW-DF2_prefactor_over_the_top_at_300_°C_per_s": "6.8e+12", "log10_rate_constant_per_s": {"rev-vdW-DF2": [6.5, 7.6, 8.4], "r²SCAN+rVV10": [4.1, 5.6, 6.7], "optB88-vdW": [7.5, 8.4, 9.1], "RPBE": [10.7, 11.0, 11.3], "range": [6.6, 5.4, 4.6], "range_without_RPBE": [3.4, 2.8, 2.4]}}, "from_the_gas": {"about": "Of an ideal gas that is trapped at every collision, and then either leaves or takes this step, on 15 sites a nm².", "collisions_per_site_and_s_at_10_Pa": [4600.0, 4100.0, 3800.0], "log10_chance_per_collision": {"rev-vdW-DF2": [0.0, 0.0, 0.0], "r²SCAN+rVV10": [0.0, 0.0, 0.0], "optB88-vdW": [0.0, 0.0, 0.0], "RPBE": [0.0, 0.0, 0.0], "range": [0.0, 0.0, 0.0], "range_without_RPBE": [0.0, 0.0, 0.0]}}}, "in_rev-vdW-DF2": {"apart": {"RhCl(PF3)2*": "Rh to 4 Rh; Cl to 2 Rh; P to 1 Rh", "Rh(PF3)2*": "Rh to 4 Rh; P to 2 Rh (×2)", "Cl*": "Cl to 4 Rh"}, "along_the_path": {"before": {"eV_against_the_top_on_the_structures_mesh": -0.04, "parting_Rh1–Cl2_Å": 2.65, "bonded": "Rh to 4 Rh; Cl to 2 Rh; P to 1 Rh"}, "top": {"eV_against_the_top_on_the_structures_mesh": 0.0, "parting_Rh1–Cl2_Å": 3.23, "bonded": "Rh to 4 Rh; Cl to 2 Rh; P to 1 Rh"}, "after": {"eV_against_the_top_on_the_structures_mesh": -0.23, "parting_Rh1–Cl2_Å": 3.93, "bonded": "Rh to 4 Rh; Cl to 4 Rh; P to 1 Rh"}}, "at_the_top": {"bonds_to_the_slab_Å": {"Rh1–Rh(s)": [2.59, 2.66, 2.66, 2.71], "Cl2–Rh(s)": [2.38, 2.39], "P8–Rh(s)": [2.23]}, "own_bonds_Å": {"Rh1–P4": 2.17, "F3–P4": 1.58, "P4–F5": 1.58, "P4–F6": 1.58, "Rh1–P8": 2.43, "F7–P8": 1.63, "P8–F9": 1.59, "P8–F10": 1.61}, "bader_charge_e": -0.46, "bader_charges_e": {"Rh1": -0.04, "Cl2": -0.39, "F3": -0.8, "P4": 2.44, "F5": -0.8, "F6": -0.78, "F7": -0.8, "P8": 2.29, "F9": -0.8, "F10": -0.79}, "work_function_eV": {"clean": 5.37, "with_it": 5.58}, "d_band_centre_of_the_bonded_atoms_when_clean_eV": -1.69, "largest_move_of_a_slab_atom_Å": 0.22, "wavenumbers_cm-1": "35i 20 35 37 50 54 76 91 106 117 147 153 178 187 188 208 238 255 302 340 347 373 480 489 654 745 789 803 823 827", "structure_Å": "Rh1 0.00 0.00 1.87; Cl2 -1.60 2.81 1.96; F3 -1.69 -2.44 3.27; P4 -1.41 -0.89 3.26; F5 -2.92 -0.41 3.25; F6 -1.14 -0.70 4.80; F7 3.40 -2.06 2.51; P8 1.91 -1.41 2.37; F9 1.27 -2.50 3.33; F10 2.29 -0.27 3.44; Rh(s) 1.53 -1.36 0.17; Rh(s) 1.42 1.40 0.04; Rh(s) -1.29 -1.29 0.03; Rh(s) -1.31 1.42 0.04; Rh(s) -1.26 4.18 0.06"}}, "notes": ["Whatever has over nine atoms other than H is in a wider cell than the rest. Each energy is taken against its own cell's clean slab."], "doubts": ["Some of these results are doubtful; see the notes after them."], "notes_on_the_results": {"doubts": ["RhCl(PF3)2* is 0.17 eV higher in rev-vdW-DF2 in the lowest pose found with no bond past the usual limit.", "Rh(PF3)2* has a ligand that touches its Rh only by another atom than the usual P, which is 3.09 Å away.", "Rh(PF3)2* has a ligand that touches its Rh only by another atom than the usual P, which is 3.09 Å away.", "On PET-MAD the molecule broke as it landed in 99 of 112 tries, so it probably also has a faster way to split than this one."]}, "run_times": ["a search for a fragment's poses with the learned potential PET-MAD (135 atoms): 3,887 s on 16 vCPUs (Intel Xeon).", "a search for a step's saddles with the learned potential PET-MAD (135 atoms): 2,045 s on 16 vCPUs (Intel Xeon).", "rev-vdW-DF2 search for a saddle and its ends in our DFT code, with the learned potential PET-MAD choosing the steps (135 atoms): 1,717 s on 16 vCPUs (AMD EPYC).", "rev-vdW-DF2 relaxation of a slab in our DFT code (125 atoms): 209 s on 16 vCPUs (Intel Xeon).", "a run of our DFT code that needed more memory, 2 runs (125 to 135 atoms): 358 to 912 s each on 16 vCPUs (AMD EPYC, Intel Xeon).", "rev-vdW-DF2 single point on a slab in our DFT code, with a search for lower electronic states, 2 runs (125 to 135 atoms): 369 to 1,073 s each on 32 vCPUs (AMD EPYC, Intel Xeon).", "r²SCAN+rVV10 single point on a slab in our DFT code, with a search for lower electronic states, 2 runs (125 to 135 atoms): 561 to 780 s each on 16 vCPUs (Intel Xeon).", "optB88-vdW single point on a slab in our DFT code, with a search for lower electronic states, 2 runs (125 to 135 atoms): 151 to 182 s each on 16 vCPUs (AMD EPYC).", "RPBE single point on a slab in our DFT code, with a search for lower electronic states, 2 runs (125 to 135 atoms): 144 to 285 s each on 16 vCPUs (AMD EPYC, Intel Xeon).", "rev-vdW-DF2 single point on a slab in our DFT code, with a search for lower electronic states (125 atoms): 210 s on 16 vCPUs (Intel Xeon).", "searches for saddles and their ends with a learned potential, and not DFT (135 atoms): 12 s on one shared H100.", "rev-vdW-DF2 force constants of an adsorbate by finite differences in our DFT code, 2 runs (135 atoms): 1,688 to 3,395 s each on 16 vCPUs (Intel Xeon)."]}